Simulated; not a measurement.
{"formula": "HfMnGa2", "space_group": "P4/mmm", "property": "magnetic ground state among collinear orders", "method": {"name": "r²SCAN", "program": "dft", "known_error": "On metals of V to Ni other than oxides and halides in our tests, it told rightly whether a magnet has a net moment or is an antiferromagnet in 82 of 96, made strong magnets' net moments 14% too large on average, and gave moments to 13 of 22 that have no magnetic order. Its competing phases and elements may have used any of our builds. Put on one zero, their energies agreed within 0.13 meV per atom in nine of ten, but about one magnetic run in fifty ended in another state."}, "notes": ["The moments are spins alone, and a site's is that within a sphere whose radius is about 0.4 of its atom's shortest bond.", "The values with spin–orbit coupling rest on a further run, with no atom moved and the spins started along c. All the others leave it out.", "Plain r²SCAN's moments in the antiferromagnetic metals that we tested were about right where the measured ones are large, but 1 to 2 μB too high where those are about 2 μB or less. Plain r²SCAN also gives moments, small or large, to many metals that have no magnetic order."], "caution": "Some of these results are doubtful; see the notes after them.", "values": {"magnetic_order": "antiferromagnetic", "kind_of_order_is_decided_in_this_method": true, "net_moment_μB_per_formula_unit": 0.0, "site_moments_μB": {"Mn": [3.71, -3.71]}, "with_spin_orbit": {"sizes_of_spin_moments_μB": {"Mn": 3.69}}, "without_it_on_the_same_k_points": {"sizes_of_spin_moments_μB": {"Mn": 3.69}}, "list_of_orders": [{"order": "parallel spins", "energy_meV_per_magnetic_atom": 0}, {"order": "the ground state's order (spins opposed in all of the Mn–Mn pairs at 4.00 Å and half at 4.05 Å)", "energy_meV_per_magnetic_atom": 8.8}, {"order": "spins opposed in none of the Mn–Mn pairs at 4.00 Å and 1/4 at 4.05 Å", "energy_meV_per_magnetic_atom": 17.1}, {"order": "spins opposed in none of the Mn–Mn pairs at 4.00 Å and half at 4.05 Å", "energy_meV_per_magnetic_atom": 33}]}, "structure": {"cell": {"a": 4.085, "c": 3.931}, "sites": [["Hf", "1a", 0, 0, 0], ["Mn", "1c", 0.5, 0.5, 0], ["Ga", "2e", 0, 0.5, 0.5]], "relaxed_in": "r²SCAN", "starting_structure": "a calculated one from the Alexandria database"}, "ground_state": {"method": "r²SCAN", "program": "dft", "energy_above_hull_meV_per_atom": 51}, "notes_on_the_results": {"notes": ["By their coarse meshes of k-points, the list's energies can be several meV off.", "Another structure of this formula, one from the Materials Project in space group Pnma, lies 51 meV per atom below the crystal.", "Spins are opposed in all of the Mn–Mn pairs at 3.93 Å and in half at 4.08 Å. The spins form alternating (101) layers, 2.8 Å apart.", "This is the lowest state found from seven collinear starts. The list's distances and energies, per Mn, are from rougher runs with fewer k-points, on the structure relaxed from parallel spins. With the two compared states relaxed and with the full k-points, this state lies 4.9 meV per Mn below parallel spins. The list leaves out further states, from +43 up.", "In its magnetic order, a distortion strains the crystal by up to 0.3%, which is averaged out in the structure that is given."]}}